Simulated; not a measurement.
{"material": "amorphous B₃₆Ge₃₄Si₃₀ oxide", "nominal_atomic_percent": {"B": 12.77, "Ge": 12.06, "O": 64.54, "Si": 10.64}, "how_its_cells_were_made": "The learned potential PET-MAD-S 1.6 cooled 6 melts of about 100 atoms (starting temperature 4000 to 4400 K) at 110 to 120 K/ps, with its pressure corrected to DFT's, to 45% of their starting temperature, and then to 300 K in a few ps. VASP, in r²SCAN+rVV10 without spin, then relaxed each glass's atoms and volume at 0 K. Springs kept the hot anions from pairing. So fast a quench leaves more disorder than a real glass has, and the composition may really crystallise or unmix.", "cell": "Number 1 of 6. One cell's values scatter about the glass's.", "atoms_in_the_cell": {"B": 12, "Ge": 12, "O": 64, "Si": 11}, "structure": {"method": "A learned potential's quench, last relaxed in r²SCAN+rVV10 by our DFT code.", "cubic_cell_side_angstrom": 11.105, "positions_angstrom": {"B": [[8.6, 10.27, 2.6], [8.5, 3.65, 1.13], [1.76, 0.04, 7.39], [1.49, 2.33, 6.3], [3.16, 9.43, 6.35], [4.87, 5.98, 7.78], [6.77, 10.27, 9.69], [9.13, 0.05, 9.56], [1.89, 5.34, 9.01], [10.92, 9.85, 8.31], [5.85, 7.08, 3.04], [10.28, 2.18, 6.19]], "Ge": [[3.61, 11.1, 1.16], [1.58, 8.82, 1.95], [8.38, 2.64, 9.7], [4.0, 3.66, 9.21], [2.16, 5.75, 0.8], [4.28, 5.68, 4.92], [10.16, 1.17, 3.61], [3.2, 3.17, 1.17], [0.12, 3.52, 1.96], [5.14, 0.16, 5.53], [4.44, 8.16, 0.85], [10.51, 5.71, 4.34]], "O": [[7.0, 6.79, 2.37], [1.26, 8.35, 3.56], [9.05, 4.19, 9.24], [7.62, 4.86, 7.19], [9.85, 3.79, 0.94], [9.58, 4.84, 5.47], [0.13, 8.58, 7.91], [5.66, 6.51, 4.26], [5.99, 0.77, 6.9], [0.25, 4.53, 3.37], [5.36, 7.21, 8.16], [4.97, 0.06, 2.21], [3.11, 2.53, 2.81], [9.56, 6.46, 7.91], [2.73, 10.17, 7.41], [6.77, 8.91, 9.66], [4.36, 2.11, 8.51], [5.7, 11.03, 9.31], [2.41, 8.36, 5.95], [9.81, 10.06, 9.09], [5.05, 4.93, 8.65], [0.13, 8.77, 1.0], [3.13, 1.46, 0.43], [9.58, 1.35, 9.5], [2.26, 10.4, 2.05], [3.38, 5.0, 1.75], [0.52, 10.95, 7.91], [6.96, 2.29, 8.78], [0.26, 2.76, 6.77], [7.22, 3.81, 4.84], [2.71, 7.62, 1.11], [9.81, 10.65, 3.1], [0.49, 6.65, 5.32], [0.52, 6.21, 1.26], [2.11, 1.22, 6.82], [8.99, 2.59, 6.47], [7.86, 4.18, 2.23], [4.42, 4.0, 4.57], [1.04, 6.02, 8.18], [0.23, 1.86, 2.51], [6.27, 2.17, 2.96], [4.1, 1.35, 4.87], [9.16, 7.07, 0.95], [7.68, 0.08, 2.14], [6.42, 11.0, 4.38], [1.46, 3.74, 0.8], [10.78, 7.2, 10.05], [4.17, 5.86, 6.63], [7.78, 2.93, 0.22], [4.26, 3.65, 10.92], [2.09, 2.99, 5.27], [4.15, 9.73, 0.16], [10.56, 1.14, 5.3], [2.32, 5.95, 10.17], [4.31, 9.73, 5.67], [2.85, 6.37, 4.22], [7.89, 10.96, 10.1], [8.83, 2.26, 3.55], [2.39, 4.12, 8.63], [7.44, 6.34, 9.47], [9.44, 6.82, 3.54], [8.29, 8.96, 2.54], [4.95, 7.98, 2.5], [5.28, 7.13, 10.85]], "Si": [[1.79, 7.44, 4.79], [10.94, 7.08, 8.46], [3.44, 2.73, 4.38], [8.33, 4.01, 6.01], [8.4, 5.48, 8.48], [8.48, 7.38, 2.39], [6.32, 0.55, 2.89], [7.48, 3.13, 3.41], [6.22, 7.4, 9.53], [10.68, 7.31, 0.52], [5.75, 1.29, 8.41]]}}, "density": {"method": "The volume that VASP's r²SCAN+rVV10 gave after the learned potential's quench.", "known_error": "It was 4% from the measured density (root mean square) in 45 oxide glasses and dense films.", "g_per_cm3": 2.83}, "thermal_conductivity": {"method": "Calculated by the harmonic theory of Allen and Feldman, in r²SCAN+rVV10 without spin, by our plane-wave PAW DFT code. That relaxed the cell's atoms again at its volume, to 0.003 eV/Å, and found its force constants by perturbation theory, at 500 eV and Γ. They were interpolated to 4×4×4 wavevectors, with the long-ranged forces of the Born charges. A mode's diffusivity sums its couplings to the others by the heat flux, and we gave that sum's delta function a Gaussian's standard deviation of 1.5 meV, which is four spacings of the lower half of the modes. The modes have Bose–Einstein statistics, and the structure is frozen at every temperature. Anharmonicity, the long free paths of sound waves, any electrons' heat and a film's interfaces are left out.", "known_error": "It usually reads low, and it failed its check on films. For about 55 bulk oxide glasses at room temperature, it gave a median 0.8 of the measured value, and 0.65 to 1.1 for eight in ten. About a quarter of those were measured as diffusivities, which we multiplied by our own heat capacities. For 19 oxide and nitride films the median was 0.8 too, but that range was 0.5 to 1.6, and it predicted the changes between one laboratory's films no better than assuming none. In–Zn and In–Ga–Zn oxides read 0.45 to 0.75, and no oxide of Hf or Zr could be checked. Other temperatures are nearly unchecked, and the cold values can be much lower still, as Si₃N₄'s was at 100 K.", "cautions": ["Some of these results are doubtful; see the notes after them."], "at_300_k_w_per_m_k": 0.616, "along_x_y_and_z_at_300_k_w_per_m_k": [0.588, 0.764, 0.495], "by_temperature_w_per_m_k": {"100 K": 0.372, "150 K": 0.472, "200 K": 0.536, "250 K": 0.581, "300 K": 0.616, "400 K": 0.666, "500 K": 0.7, "600 K": 0.724}, "notes_on_the_results": {"cautions": ["In this cell, some interpolated modes away from Γ are imaginary, and are left out."]}}, "dielectric_response": {"method": "Perturbation theory in r²SCAN+rVV10 by our DFT code, on a shifted 2×2×2 mesh, with the ions' part from the harmonic modes at Γ. One soft mode can dominate that part in a cell.", "known_error": "These weren't themselves checked against measurements. In 356 oxide cells both constants were a median 2% above those of a method in VASP, whose static constant erred by about 25% against measured oxides. That one was 1.6 to 1.8 times too high for five of nine films with much La or Zr, and only 0.4 to 0.6 of the four highest measured constants, those of Nb₂O₅, SrTa₂O₆, LaLuO₃ and a bismuth borate.", "electronic_dielectric_constant": 2.4, "static_dielectric_constant": 4.87, "mean_born_charges_e": {"B": 2.28, "Ge": 3.29, "O": -1.62, "Si": 3.34}}, "run_times": ["r²SCAN+rVV10 relaxation, perturbation theory with a field and Allen–Feldman sums in our DFT code (99 atoms): 524 s on 16 vCPUs (AMD EPYC)."]}